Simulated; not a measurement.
{"material": "amorphous SiO₂/largely crystalline HfO₂ with an oxide layer of 75% Zr and 25% Y", "family": "dipole layers between amorphous silica and largely crystalline hafnia", "design": {"dopant": "Y", "codopant": "Zr", "share": 75}, "added_cations_1e14_per_cm2": {"Y": 1.81, "Zr": 5.44}, "method": "Learned potentials made this structure. NEP89 quenched the two films, and PET-MAD relaxed them, and then, with every mass set to 25 u, melted the middle of the stack at 5000 K, held it at 3200 K for 4.5 ps, cooled it to 1400 K in 9 ps and then to 100 K, and relaxed it. r²SCAN at 500 eV (PAW, Γ point, dipole correction) then relaxed it for up to 12 steps, towards 0.12 eV/Å. Atoms tagged 0 stayed where the potentials put them, and those tagged 2 moved as one body. The undoped stacks' and crystalline oxides' values were calculated beforehand in the DFT code, with the same PAW files. A threshold shift is the vacuum step of a blank, which is the same stack with a layer of HfO₂, less this stack's.", "check_against_measurements": "This method missed its check: for six elements, differences between mean shifts were 0.32 V off, where 0.25 was allowed and predicting no change gives 0.44. That supports a large change's direction, and not its size. The other quantities are unchecked. Measured with Y alone, in other stacks: −0.14 V for 0.1 nm of its oxide, and −0.22 V for 0.7 nm (Zheng et al., IEEE Transactions on Electron Devices, 2022). No measured shift was compared for Zr.", "limits": "There is no silicon channel, gate metal or fixed charge, and the layer was put at the interface by hand. The potentials have no explicit long-range electrostatics. PET-MAD's energies favour large dipoles more than r²SCAN's do, so it probably exaggerates differences between layers. The slab's free faces can set its gap. The melt's height is fixed by an assumed volume for each oxide, which the added thickness mostly repeats.", "note": "This is one small glass. Its step scatters from glass to glass by 0.6 to 1.2 V, depending on the layer, so only the mean of many is a prediction. A state's shares are as the DFT code divides it among the atoms, and another division would give other shares.", "zero_of_the_shifts": "The blank only adds HfO₂ to HfO₂, which should shift nothing, yet its vacuum step lies 0.26 ± 0.05 V from that of the stack with no layer, for an unknown cause. So the zero of these shifts is unsure by about that much, and those from the blank were mostly more negative than the measured ones. This layer's mean shift is negative from the blank and positive from the stack with no layer, so the calculation doesn't show which way it moves a threshold.", "threshold_shift_of_all_cells_V": {"mean": -0.12, "standard_error": 0.061, "cells": 127, "mean_from_the_stack_with_no_layer": 0.141}, "r2SCAN": {"vacuum_step_hafnia_less_silica_eV": -1.378, "slab_gap_eV": 4.013, "highest_filled_state_shares": {"O": 0.94, "Si": 0.0, "Hf": 0.01, "Y": 0.02, "Zr": 0.02}, "lowest_empty_state_shares": {"O": 0.32, "Si": 0.0, "Hf": 0.06, "Y": 0.02, "Zr": 0.59}, "threshold_shift_V": -0.206, "largest_force_left_eV_per_angstrom": 0.099, "dopants": {"Y": {"effective_coordination_number": 5.42, "oxygen_bond_angstrom": 2.284, "share_of_its_oxygens_on_Si": 0.4, "share_of_its_oxygens_on_Hf": 0.7}, "Zr": {"effective_coordination_number": 5.3, "oxygen_bond_angstrom": 2.099, "share_of_its_oxygens_on_Si": 0.23, "share_of_its_oxygens_on_Hf": 0.73}}, "Si_O_Si_bridges": 43, "oxygens_on_one_Si": 10, "O_O_bonds": 0}, "structure_from_the_learned_potentials": {"cell_angstrom": [10.5, 10.5, 29.0], "elements": "O O Si O O O O Si O O O Si O O O Si O Si Si O O O O O O O Si O Si Si O O O Si O O Si O Si O Si O O O O Si O O Si O Si O O O O Si O O Si O O Si Si O O Si Si O Si Si O O O Hf O Hf O Hf Hf Hf Hf Hf O O O O O Hf O O O O O O O Hf O Hf O Hf O Hf O O Hf O Hf O Hf O O O Hf O O O O Hf O O O O O Hf O Hf Hf O O O Hf O Hf O O O O Hf O Hf O O O O O Y Zr O O O O O Zr O Zr O O Y O Zr Zr O O O O Zr O", "tags": "01110110011110011111010011011001010100000110011000001100011110110000110111122212122222121112121122212221112212111122212212121121121111112222212111111111111111111111111", "positions_angstrom": [[8.967, 6.445, 8.261], [10.112, 10.27, 13.354], [1.248, 4.102, 12.114], [5.116, 6.799, 9.77], [9.405, 0.626, 8.147], [8.222, 6.174, 12.505], [9.073, 4.885, 10.319], [9.169, 3.607, 6.392], [5.308, 5.463, 5.433], [3.762, 4.165, 13.984], [8.189, 8.845, 12.703], [7.603, 7.562, 11.963], [3.537, 7.885, 11.694], [7.286, 8.563, 8.025], [1.901, 3.538, 7.674], [0.673, 9.003, 13.374], [8.812, 0.075, 10.835], [2.022, 4.34, 9.109], [9.754, 10.357, 9.524], [2.825, 9.577, 9.819], [4.008, 9.13, 7.514], [3.594, 4.758, 9.251], [6.119, 5.39, 7.866], [0.86, 5.498, 8.934], [3.989, 2.554, 10.971], [7.816, 1.048, 12.976], [3.455, 10.267, 8.509], [7.258, 8.228, 16.326], [1.76, 10.062, 10.944], [6.698, 5.622, 6.314], [3.082, 10.198, 5.352], [0.68, 0.373, 10.058], [2.336, 0.606, 7.685], [8.749, 10.338, 12.451], [7.866, 4.524, 5.967], [1.748, 2.956, 13.196], [9.377, 0.523, 6.52], [7.292, 7.122, 5.958], [1.704, 3.716, 6.071], [3.676, 7.601, 5.218], [1.979, 0.696, 6.09], [1.039, 8.858, 11.78], [6.003, 7.741, 12.166], [3.804, 6.419, 7.398], [4.608, 0.813, 9.032], [3.49, 5.62, 13.22], [4.905, 0.386, 11.857], [8.884, 2.026, 6.068], [8.414, 7.812, 8.935], [9.402, 3.874, 7.977], [4.685, 5.792, 8.589], [0.396, 0.261, 5.943], [1.519, 3.68, 10.547], [2.068, 5.455, 12.47], [2.661, 4.949, 5.508], [9.754, 5.168, 8.882], [0.123, 4.007, 5.71], [10.222, 4.369, 12.528], [6.938, 2.249, 12.317], [4.674, 5.578, 12.11], [7.808, 7.546, 10.377], [7.172, 8.71, 6.391], [8.803, 4.785, 11.902], [6.52, 1.969, 10.754], [8.358, 9.813, 6.022], [4.127, 9.036, 5.897], [3.829, 6.07, 5.815], [2.122, 2.226, 5.515], [4.787, 7.008, 11.33], [5.006, 1.368, 10.53], [5.762, 9.239, 5.725], [9.706, 8.784, 9.124], [9.062, 4.365, 18.052], [7.352, 3.055, 18.335], [4.087, 3.373, 16.303], [3.837, 9.332, 22.247], [0.336, 5.451, 23.727], [2.084, 1.496, 23.35], [3.746, 8.319, 18.42], [7.333, 4.088, 22.257], [5.552, 5.753, 19.63], [2.086, 6.748, 23.355], [9.075, 5.498, 21.775], [7.337, 7.896, 23.782], [9.073, 0.247, 21.764], [0.335, 7.894, 23.778], [5.504, 9.711, 18.015], [0.335, 4.085, 22.252], [7.291, 9.623, 20.068], [3.88, 9.586, 20.102], [9.018, 1.851, 18.042], [5.588, 8.218, 21.966], [7.265, 6.846, 19.747], [2.084, 5.497, 21.772], [2.029, 9.628, 18.276], [0.266, 8.35, 18.472], [7.333, 2.643, 23.78], [7.335, 9.334, 22.247], [9.082, 2.972, 21.963], [9.073, 5.713, 19.619], [9.084, 8.218, 21.963], [0.334, 9.333, 22.248], [7.33, 0.201, 23.721], [0.304, 4.291, 19.997], [3.571, 2.009, 12.82], [0.382, 6.826, 19.92], [9.081, 1.497, 23.349], [5.583, 2.971, 21.966], [2.228, 0.489, 19.733], [5.586, 5.5, 21.773], [5.647, 1.815, 18.15], [5.611, 4.358, 18.196], [0.155, 3.081, 18.185], [7.358, 1.646, 19.892], [3.836, 0.198, 23.72], [2.087, 2.968, 21.96], [0.335, 2.641, 23.773], [9.092, 0.511, 19.635], [5.582, 0.248, 21.762], [3.836, 7.892, 23.777], [7.369, 4.337, 20.072], [2.085, 8.218, 21.963], [9.158, 7.112, 18.116], [5.587, 6.747, 23.36], [2.421, 0.458, 12.115], [3.974, 3.068, 18.411], [5.583, 1.494, 23.35], [0.315, 9.628, 20.148], [3.801, 4.35, 20.067], [0.327, 0.2, 23.72], [5.64, 0.451, 19.682], [3.836, 1.684, 19.955], [2.019, 5.624, 19.571], [1.983, 9.446, 14.32], [1.545, 5.263, 15.579], [0.558, 1.609, 19.494], [7.332, 5.451, 23.737], [9.084, 6.748, 23.359], [3.832, 2.64, 23.779], [3.835, 4.085, 22.254], [2.082, 0.245, 21.767], [3.479, 8.494, 16.366], [3.835, 5.45, 23.729], [3.742, 6.831, 19.811], [3.427, 1.134, 14.771], [5.246, 0.74, 16.207], [2.223, 3.486, 15.441], [7.755, 3.642, 12.342], [0.398, 7.573, 14.054], [3.23, 1.098, 17.484], [3.525, 6.877, 14.283], [2.081, 3.983, 18.069], [5.51, 7.643, 15.774], [6.82, 2.734, 16.164], [7.446, 8.323, 18.274], [5.683, 2.527, 13.376], [6.033, 5.795, 15.118], [3.998, 9.348, 13.168], [0.675, 8.895, 16.452], [1.938, 0.092, 16.229], [5.683, 3.908, 15.078], [1.964, 6.989, 17.912], [5.395, 7.131, 17.887], [9.094, 9.63, 18.218], [5.402, 9.462, 14.823], [1.768, 7.338, 15.561], [0.989, 2.049, 16.355]]}, "structure_after_r2SCAN": {"cell_angstrom": [10.5, 10.5, 29.0], "elements": "O O Si O O O O Si O O O Si O O O Si O Si Si O O O O O O O Si O Si Si O O O Si O O Si O Si O Si O O O O Si O O Si O Si O O O O Si O O Si O O Si Si O O Si Si O Si Si O O O Hf O Hf O Hf Hf Hf Hf Hf O O O O O Hf O O O O O O O Hf O Hf O Hf O Hf O O Hf O Hf O Hf O O O Hf O O O O Hf O O O O O Hf O Hf Hf O O O Hf O Hf O O O O Hf O Hf O O O O O Y Zr O O O O O Zr O Zr O O Y O Zr Zr O O O O Zr O", "tags": "01110110011110011111010011011001010100000110011000001100011110110000110111122212122222121112121122212221112212111122212212121121121111112222212111111111111111111111111", "positions_angstrom": [[8.967, 6.445, 8.261], [10.156, 10.099, 13.293], [1.24, 3.962, 12.062], [5.151, 6.793, 9.75], [9.405, 0.626, 8.147], [8.254, 6.141, 12.498], [9.07, 4.868, 10.314], [9.169, 3.607, 6.392], [5.308, 5.463, 5.433], [3.798, 3.933, 13.873], [8.118, 8.816, 12.704], [7.592, 7.511, 11.959], [3.511, 7.721, 11.666], [7.286, 8.563, 8.025], [1.901, 3.538, 7.674], [0.68, 8.803, 13.215], [8.83, 0.002, 10.815], [2.013, 4.33, 9.102], [9.765, 10.331, 9.498], [2.838, 9.515, 9.782], [4.008, 9.13, 7.514], [3.581, 4.77, 9.26], [6.119, 5.39, 7.866], [0.86, 5.498, 8.934], [4.051, 2.521, 10.966], [7.933, 1.025, 12.954], [3.455, 10.267, 8.509], [7.321, 7.931, 16.077], [1.748, 9.989, 10.873], [6.698, 5.622, 6.314], [3.082, 10.198, 5.352], [0.692, 0.353, 10.018], [2.336, 0.606, 7.685], [8.782, 10.258, 12.425], [7.866, 4.524, 5.967], [1.73, 2.794, 13.12], [9.377, 0.523, 6.52], [7.292, 7.122, 5.958], [1.704, 3.716, 6.071], [3.676, 7.601, 5.218], [1.979, 0.696, 6.09], [1.004, 8.744, 11.616], [5.985, 7.613, 12.176], [3.804, 6.419, 7.398], [4.608, 0.813, 9.032], [3.545, 5.384, 13.118], [4.931, 0.305, 11.773], [8.884, 2.026, 6.068], [8.414, 7.812, 8.935], [9.402, 3.874, 7.977], [4.685, 5.792, 8.589], [0.396, 0.261, 5.943], [1.492, 3.578, 10.484], [2.117, 5.281, 12.383], [2.661, 4.949, 5.508], [9.754, 5.168, 8.882], [0.123, 4.007, 5.71], [10.229, 4.275, 12.501], [7.008, 2.182, 12.284], [4.72, 5.417, 12.008], [7.812, 7.551, 10.38], [7.172, 8.71, 6.391], [8.818, 4.747, 11.894], [6.584, 1.9, 10.728], [8.358, 9.813, 6.022], [4.127, 9.036, 5.897], [3.829, 6.07, 5.815], [2.122, 2.226, 5.515], [4.789, 6.886, 11.306], [5.061, 1.338, 10.502], [5.762, 9.239, 5.725], [9.722, 8.764, 9.084], [9.109, 4.053, 17.798], [7.407, 2.739, 18.103], [4.134, 3.037, 16.117], [3.879, 8.994, 21.979], [0.377, 5.113, 23.459], [2.126, 1.158, 23.082], [3.773, 8.03, 18.168], [7.374, 3.75, 21.989], [5.584, 5.458, 19.368], [2.127, 6.41, 23.087], [9.117, 5.16, 21.507], [7.379, 7.558, 23.513], [9.115, -0.09, 21.496], [0.377, 7.556, 23.509], [5.546, 9.43, 17.745], [0.376, 3.747, 21.984], [7.332, 9.289, 19.806], [3.925, 9.275, 19.837], [9.064, 1.532, 17.807], [5.63, 7.88, 21.698], [7.306, 6.521, 19.481], [2.126, 5.159, 21.503], [2.056, 9.326, 18.045], [0.298, 8.046, 18.222], [7.374, 2.305, 23.511], [7.376, 8.996, 21.979], [9.123, 2.634, 21.695], [9.112, 5.393, 19.358], [9.126, 7.88, 21.695], [0.375, 8.995, 21.98], [7.371, -0.137, 23.453], [0.358, 3.966, 19.733], [3.584, 1.882, 12.759], [0.429, 6.502, 19.657], [9.122, 1.159, 23.081], [5.625, 2.633, 21.697], [2.301, 0.207, 19.47], [5.628, 5.162, 21.505], [5.682, 1.532, 17.937], [5.655, 4.077, 17.93], [0.186, 2.75, 17.954], [7.41, 1.313, 19.646], [3.878, -0.14, 23.452], [2.128, 2.63, 21.692], [0.377, 2.303, 23.504], [9.144, 0.179, 19.381], [5.624, -0.09, 21.493], [3.877, 7.555, 23.509], [7.411, 4.019, 19.817], [2.127, 7.88, 21.695], [9.202, 6.799, 17.868], [5.628, 6.409, 23.092], [2.427, 0.343, 12.054], [4.021, 2.753, 18.203], [5.624, 1.156, 23.082], [0.336, 9.295, 19.888], [3.832, 4.049, 19.809], [0.368, -0.138, 23.452], [5.694, 0.134, 19.43], [3.908, 1.386, 19.769], [2.062, 5.323, 19.303], [2.013, 9.188, 14.133], [1.532, 5.041, 15.373], [0.599, 1.283, 19.257], [7.373, 5.113, 23.469], [9.125, 6.41, 23.091], [3.873, 2.302, 23.511], [3.877, 3.747, 21.986], [2.124, -0.092, 21.499], [3.497, 8.324, 16.136], [3.876, 5.112, 23.461], [3.77, 6.526, 19.555], [3.48, 0.843, 14.623], [5.317, 0.495, 15.976], [2.23, 3.275, 15.355], [7.746, 3.616, 12.324], [0.4, 7.351, 13.839], [3.204, 0.846, 17.373], [3.591, 6.608, 14.205], [2.121, 3.686, 17.766], [5.547, 7.421, 15.54], [6.92, 2.478, 15.994], [7.494, 8.009, 18.017], [5.734, 2.352, 13.33], [6.085, 5.578, 14.934], [4.036, 9.252, 13.034], [0.694, 8.641, 16.224], [1.985, -0.193, 16.041], [5.746, 3.699, 15.004], [2.018, 6.708, 17.649], [5.421, 6.85, 17.636], [9.131, 9.322, 17.948], [5.477, 9.261, 14.639], [1.792, 7.099, 15.327], [1.011, 1.767, 16.145]]}, "run_times": ["melt and quench of 2 cells with the learned potential PET-MAD, 64 runs (167 atoms): 2,131 to 6,857 s each on 4 vCPUs (AMD EPYC, Intel Xeon).", "r²SCAN relaxation, 127 runs (167 atoms): 118 to 1,053 s each on 16 vCPUs (AMD EPYC, Intel Xeon).", "HSE06 single point, 4 runs (167 atoms): 379 to 1,100 s each on 16 vCPUs (AMD EPYC)."]}